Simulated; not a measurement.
{"formula": "In4Te3", "space_group": "Pnnm", "property": "a calculation that gave no result", "of": "a U for most anions' p and metals' d shells, and the gap", "method": {"name": "ACBN0, starting from the crystal as relaxed in r²SCAN+rVV10", "program": "Octopus 16.4", "in_general": "ACBN0 gives most anions' p shells and most metals' filled or filling d shells a U, from their Hartree–Fock energy, self-consistently in PBEsol without spin–orbit coupling. Its orbitals aren't orthogonalised, which can change gaps by 1 eV. A magnet starts from its ground state's order, and its orbitals' states aren't searched. On 67 crystals, four magnetic, our tests missed measured gaps by 0.5 eV on average, and by up to 2.4. Our own scripts read the gaps from them."}, "notes": ["Its times may leave out other runs that it had begun."], "structure": {"cell": {"a": 12.838, "b": 15.713, "c": 4.454}, "sites": [["In", "4g", 0.0257, 0.1852, 0], ["In", "4g", 0.1063, 0.4292, 0], ["In", "4g", 0.1456, 0.0375, 0], ["In", "4g", 0.1554, 0.7145, 0], ["Te", "4g", 0.3525, 0.4241, 0], ["Te", "4g", 0.3598, 0.0961, 0], ["Te", "4g", 0.3628, 0.7758, 0]], "relaxed_in": "r²SCAN+rVV10", "starting_structure": "a measured one from the Crystallography Open Database"}, "notes_on_the_results": {"notes": ["The calculation was stopped at our limit on time or memory, which doesn't show that ACBN0 fails here."]}, "run_times": {"this_calculation": ["Octopus, PBEsol ACBN0 self-consistent DFT+U ground state, unfinished (28 atoms, 16 k-points, 26×76×94 real-space grid): 23 min on 60 vCPUs (Intel Xeon)."]}}